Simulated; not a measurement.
{"step": "cyclo[C(CHCH2)CHCHCHCH]* + O* → cyclo[C(CHCH)CHCHCHCH]* + OH*", "face": "Rh(111)", "about": "Part of a network of reactions for the thermal atomic layer deposition of Rh on itself. The slab was cut from the crystal at rev-vdW-DF2's lattice (a = 3.811 Å), and is 6.6 Å thick, with its lowest 50% of atoms held. In rev-vdW-DF2's tests of this slab with Cl, CO and an adatom, a finer k-mesh than the energies' moved an energy of adsorption by up to 0.01 eV (0.6%), a wider cell (where the site was the same) by 0.04 eV (2.1%), and more held layers by 0.06 eV (3.0%), where the percentages are of those energies' mean size. The clean slab has no moment in rev-vdW-DF2, but r²SCAN+rVV10 has a magnetic state that is 3 meV an atom lower, which isn't used.", "method": "Plane-wave PAW DFT in our DFT code. rev-vdW-DF2 made the structures and vibrations, from starts that learned potentials proposed, and r²SCAN+rVV10, optB88-vdW and RPBE are single points on those structures. optB88-vdW is close kin to rev-vdW-DF2, so their agreement shows little, and RPBE has no dispersion, so it binds large fragments too weakly. A star marks what is adsorbed. Each fragment is alone in its cell on a clean face, where a film that grows is crowded and rough. Energies are electronic, with no zero-point energy unless they say so. The slab is Rh64, with its lowest 32 atoms held, in a cell of 1.01 nm² by 22.5 Å, with a dipole correction. Its k-mesh is 2×2 shifted for structures and 3×3 shifted for energies, which are extrapolated from a Gaussian smearing of 0.2 eV. Each energy had a search for lower electronic states. rev-vdW-DF2's also tested for a magnet, and the other methods have spin only where it found one. Wavenumbers are with the slab held still, so by the reduced mass the stretch of a bond to one of its atoms is too low, by up to about half where that atom is much the lighter. Reactants and products are each at their lowest found, and apart, from runs that aren't among those timed here. Atoms count as bonded within 1.22 times the sum of their covalent radii plus 0.1 Å, and hollows of different stacking aren't told apart.", "search": "The learned potential PET-MAD began 18 scans and 40 guesses with the bonds half made, and refined the lowest, which it also tried at 24 other places. Another learned potential climbed from 32 copies of the lowest tops. DFT tried 3 of the lowest paths, and a lower one may exist. Moves between sites and conformers are taken to be faster than the step. One calculator jumped between all these structures, which is the likely cause of any warning on its trajectory's energy.", "known_errors": ["Against 15 barriers of small molecules on Ru, Rh, Ir and NiAl, derived from measurements (three are those of functionals that match molecular beams, one of them RPBE), the mean absolute error was 0.41 eV (46% of the mean size) in rev-vdW-DF2, 0.50 (55%) in r²SCAN+rVV10, 0.35 (39%) in optB88-vdW and 0.16 (18%) in RPBE. On average rev-vdW-DF2 put the 7 from the gas 0.56 eV (77%) too low, the 5 splittings on the surface 0.29 eV (31%) too low and the 3 recombinations 0.28 eV (22%) too high. In rev-vdW-DF2, 29 differences between them of over 0.2 eV (0.87 on average) were 58% off, and 86% had the right sign. So rev-vdW-DF2 missed our pass mark (0.2 eV and 25%, with differences under 50% off and 85% right in sign). RPBE met it. Trends between faces are barely tested. No measured case had a halogen, a precursor or a large ligand, or was on Mo or a silicide.", "A random 162 steps were searched again on PET-MAD alone, about three times as hard and from another seed. In rev-vdW-DF2 its top was over 0.1 eV lower (about 14% of a typical barrier) in 24, and that much higher in 11. Only 10 of the lower ones were converged saddles that lead to the products, and those were at most 0.5 eV lower.", "As a test of the program alone, VASP made r²SCAN+rVV10 single points on the same structures for 1099 steps of smaller fragments without spin. Its barriers differed from our DFT code's by a mean 0.004 eV (0.6% of their mean size), and by at most 0.03."], "outcome": "The top is a saddle that was converged on DFT's forces, with a negative curvature along its mode. DFT relaxations from its two sides gave the structures before and after it. Those could stop at 0.05 eV/Å, so either may be a shelf and no true minimum.", "top_above_the_reactants_eV": {"rev-vdW-DF2": 1.49, "r²SCAN+rVV10": 1.54, "optB88-vdW": 1.61, "RPBE": 1.64, "range": "0.15 eV, 10% of their mean size (0.12 eV without RPBE)"}, "reaction_energy_eV": {"rev-vdW-DF2": 0.29, "r²SCAN+rVV10": 0.21, "optB88-vdW": 0.36, "RPBE": 0.42, "range": "0.21 eV, 66% of their mean size (0.15 eV without RPBE)", "signs": "agree"}, "rates": {"about": "By transition-state theory, at kT/h over the highest in free energy of the top and the two sides, with no tunnelling, diffusion or count of equivalent paths. Where two fragments meet, a constant is per site, and is to be multiplied by both coverages. The adsorbate's atoms vibrate harmonically on a rigid slab, with imaginary modes and those under 50 cm⁻¹ raised to that, which understates the entropy of what is loosely bound.", "°C": [200, 300, 400], "forward": {"rev-vdW-DF2_zero_point_change_to_the_top_eV": -0.21, "rev-vdW-DF2_prefactor_over_the_top_at_300_°C_per_s": "8.7e+12", "log10_rate_constant_per_s": {"rev-vdW-DF2": [-0.8, 1.7, 3.4], "r²SCAN+rVV10": [-1.3, 1.2, 3.0], "optB88-vdW": [-2.0, 0.7, 2.5], "RPBE": [-2.4, 0.3, 2.3], "range": [1.6, 1.4, 1.1], "range_without_RPBE": [1.2, 1.0, 0.9]}}, "backward": {"rev-vdW-DF2_zero_point_change_to_the_top_eV": -0.14, "rev-vdW-DF2_prefactor_over_the_top_at_300_°C_per_s": "5.8e+12", "log10_rate_constant_per_s": {"rev-vdW-DF2": [1.4, 3.4, 4.8], "r²SCAN+rVV10": [0.1, 2.3, 3.9], "optB88-vdW": [1.0, 3.1, 4.5], "RPBE": [1.1, 3.2, 4.6], "range": [1.3, 1.1, 0.9], "range_without_RPBE": [1.3, 1.1, 0.9]}}}, "in_rev-vdW-DF2": {"apart": {"cyclo[C(CHCH2)CHCHCHCH]*": "C to 1 Rh (×7)", "O*": "O to 3 Rh", "cyclo[C(CHCH)CHCHCHCH]*": "C to 2 Rh; C to 1 Rh (×6)", "OH*": "O to 3 Rh"}, "along_the_path": {"before": {"eV_against_the_top_on_the_structures_mesh": -1.49, "parting_C1–H2_Å": 1.09, "forming_H2–O15_Å": 2.86, "bonded": "C to 1 Rh (×7); O to 3 Rh"}, "top": {"eV_against_the_top_on_the_structures_mesh": 0.0, "parting_C1–H2_Å": 1.44, "forming_H2–O15_Å": 1.31, "bonded": "C to 2 Rh; H to 1 Rh; C to 1 Rh (×6); O to 3 Rh"}, "after": {"eV_against_the_top_on_the_structures_mesh": -1.12, "parting_C1–H2_Å": 2.67, "forming_H2–O15_Å": 0.98, "bonded": "C to 2 Rh; C to 1 Rh (×6); O to 2 Rh"}}, "at_the_top": {"bonds_to_the_slab_Å": {"C1–Rh(s)": [2.15, 2.28], "H2–Rh(s)": [1.91], "C4–Rh(s)": [2.14], "C6–Rh(s)": [2.35], "C7–Rh(s)": [2.12], "C9–Rh(s)": [2.21], "C11–Rh(s)": [2.25], "C13–Rh(s)": [2.12], "O15–Rh(s)": [2.05, 2.12, 2.2]}, "own_bonds_Å": {"C1–C4": 1.44, "C4–C6": 1.46, "C6–C7": 1.48, "C7–C9": 1.48, "C9–C11": 1.43, "C6–C13": 1.45, "C11–C13": 1.48}, "bader_charge_e": -0.95, "bader_charges_e": {"C1": -0.36, "C4": -0.06, "C6": -0.06, "C7": -0.09, "C9": -0.08, "C11": -0.09, "C13": -0.09, "O15": -0.86}, "work_function_eV": {"clean": 5.43, "with_it": 4.42}, "d_band_centre_of_the_bonded_atoms_when_clean_eV": -1.77, "largest_move_of_a_slab_atom_Å": 0.2, "wavenumbers_cm-1": "1676i 104 124 162 242 258 309 313 355 376 394 436 460 490 579 600 650 691 754 758 772 804 830 867 874 950 960 1017 1031 1072 1126 1187 1205 1249 1287 1316 1331 1355 1396 2795 3002 3041 3070 3086 3099", "structure_Å": "C1 0.00 0.00 1.74; H2 1.44 0.02 1.87; H3 -0.06 -1.04 2.14; C4 -1.09 0.85 2.16; H5 -1.88 0.40 2.77; C6 -1.12 2.31 2.08; C7 -2.40 3.06 2.11; H8 -3.27 2.65 2.64; C9 -2.05 4.49 2.22; H10 -2.72 5.23 2.65; C11 -0.62 4.61 2.21; H12 -0.07 5.46 2.63; C13 -0.03 3.26 2.12; H14 0.96 3.02 2.52; O15 2.62 -0.37 1.48; Rh(s) -1.50 0.47 0.09; Rh(s) 1.21 0.53 0.05; Rh(s) -0.09 2.85 0.04; Rh(s) -2.85 2.83 0.05; Rh(s) -1.46 5.16 0.20; Rh(s) 2.60 -1.86 0.08; Rh(s) 3.94 0.49 0.06"}}, "run_times": ["a search for a fragment's poses with the learned potential PET-MAD (78 atoms): 491 s on 16 vCPUs (AMD EPYC).", "a search for a step's saddles with the learned potential PET-MAD (79 atoms): 1,393 s on 16 vCPUs (AMD EPYC).", "rev-vdW-DF2 search for a saddle and its ends in our DFT code, with the learned potential PET-MAD choosing the steps (79 atoms): 1,261 s on 16 vCPUs (Intel Xeon).", "rev-vdW-DF2 relaxation of a slab in our DFT code (64 atoms): 27 s on 16 vCPUs (AMD EPYC).", "rev-vdW-DF2 single point on a slab in our DFT code, with a search for lower electronic states, 3 runs (64 to 79 atoms): 21 to 254 s each on 16 vCPUs (AMD EPYC).", "r²SCAN+rVV10 single point on a slab in our DFT code, with a search for lower electronic states, 2 runs (64 to 79 atoms): 103 to 179 s each on 16 vCPUs (AMD EPYC).", "optB88-vdW single point on a slab in our DFT code, with a search for lower electronic states, 2 runs (64 to 79 atoms): 43 to 49 s each on 16 vCPUs (AMD EPYC).", "RPBE single point on a slab in our DFT code, with a search for lower electronic states, 2 runs (64 to 79 atoms): 26 to 48 s each on 16 vCPUs (AMD EPYC).", "searches for saddles and their ends with a learned potential, and not DFT (79 atoms): 5 s on one shared H100.", "rev-vdW-DF2 force constants of an adsorbate by finite differences in our DFT code, 3 runs (79 atoms): 859 to 1,056 s each on 16 vCPUs (Intel Xeon)."]}